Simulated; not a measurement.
{"formula": "KHF2", "space_group": "I4/mcm", "property": "point defect", "of": {"defect": "F vacancy"}, "method": {"name": "DD-RSH-CAM supercell at one k-point, with the atoms held where r²SCAN left them after a search in PBEsol, and corrected for its size", "program": "VASP 6.6.1, with our DFT code for the band gap and the permittivities, and pydefect 0.10.1 for the correction", "known_error": "Seven anion vacancies' levels were 0.2 eV from measured ones on average."}, "notes": ["Charges from +1 to −1 were calculated, in a supercell of 64 atoms whose images lie 10.4 Å apart. There, at one mean-value k-point, away from Γ, VASP relaxed five defect structures with PBEsol, and then, with r²SCAN, the best at each charge that the defect held. A relaxation stops, often at its first step in the second functional, once it is predicted to gain under 4 meV more in the first or 8 meV in the second, and that gain is counted. One that runs out of steps may have up to 50 meV left. The size correction (after Kumagai and Oba) uses a static permittivity of 4.5 to 6.9 by axis.", "In our tests on seven alkali halides, DD-RSH-CAM's gap was within 0.45 eV of the measured one in five, and 0.8 and 1.3 eV too wide in the two fluorides. So this gap may be too wide, and levels may lie nearer one edge or both than is given.", "The remaining notes are on the crystal's structure and ground state.", "The gap of a halide in r²SCAN is typically 25 to 35% too narrow, by our tests."], "caution": "Some of these results are doubtful; see the notes after them.", "values": {"host_band_gap_eV": 14.03, "stable_charges": [1, -1], "transition_levels": [{"charges": "+1/-1", "above_valence_band_eV": 10.24, "below_conduction_band_eV": 3.79}]}, "structure": {"cell": {"a": 5.615, "c": 6.731}, "sites": [["K", "4a", 0, 0, 0.25], ["H", "4d", 0, 0.5, 0], ["F", "8h", 0.1434, 0.6434, 0]], "relaxed_in": "r²SCAN", "starting_structure": "a measured one from the Crystallography Open Database"}, "ground_state": {"method": "r²SCAN", "program": "our DFT code", "energy_above_hull_meV_per_atom": 0, "magnetic_order": "none"}, "notes_on_the_results": {"notes": ["VASP then ran DD-RSH-CAM on three of the defect's structures and on the perfect cell, with the atoms held. Those are the states that were stable in r²SCAN or might become so, and the hybrid hasn't tested any other charge. The valence-band top is the perfect cell's highest level, moved by r²SCAN's step from its k-point to the true top, and the gap of 14.0 eV is DD-RSH-CAM's by our DFT code. DD-RSH-CAM's share of exact exchange falls from 100% at short range to 53% at long range, which is the inverse of the crystal's electronic permittivity, and is half way between at 0.3 Å.", "As the Fermi level rises through the gap, the defect's charge goes from +1 to −1. (+1/−1) lies 10.24 eV above the valence-band top and 3.79 eV below the conduction-band bottom. It takes more than one electron at once (negative U), and there the charge 0 lies 0.89 eV higher.", "Counting from the valence-band top, the study from r²SCAN's energies, in HSE06's gap of 9.4 eV, has (+1/−1) at 6.77 eV. That puts (+1/−1) 2.62 eV below HSE06's conduction-band bottom.", "At a charge of +1, one H atom nearby moves 1.2 Å away from the site, and then has 1 F at 1.00 Å. At a charge of −1, one H atom nearby moves 1.5 Å, into the empty site, and then has 1 H at 2.56 Å, 4 K at 2.59 Å and 3 F at 2.85 to 3.02 Å.", "At a charge of +1, DD-RSH-CAM leaves a force of 1.2 eV/Å, net of any in the perfect cell, on an atom, so that state might gain up to some tenths of an eV by relaxing.", "At a charge of −1 it has in effect become H on F's site beside a vacancy of H. No barrier to that change was calculated, so a plain vacancy may persist, with other levels. Only the nearest neighbours are listed, so longer bonds may be left out."]}, "run_times": {"this_property": ["Our DFT code, r²SCAN DFPT permittivity and Born charges with their ground state (8 atoms, 5×5×5 k-mesh, further k-points of its own for the field's response): 7 s on 4 vCPUs (AMD EPYC).", "Our DFT code, RPA@r²SCAN dielectric matrix at one q-point with its ground state (8 atoms, 4 k-points, 952 empty bands, 150 eV screening cutoff): 6 s on 16 vCPUs (AMD EPYC).", "Our DFT code, DD-RSH-CAM single point (8 atoms, 75 k-points): 13 s on 16 vCPUs (AMD EPYC).", "Our DFT code, DD-RSH-CAM's screened stand-in single point with band energies (8 atoms, 75 k-points, bands at 1 k-point): 16 s on 16 vCPUs (AMD EPYC).", "Our DFT code, r²SCAN single point (8 atoms, 5×5×5 k-mesh): 5 s on 4 vCPUs (AMD EPYC).", "Our DFT code, HSE06 single point with band energies, 2 runs (8 atoms, 75 k-points): 11 s (bands at 1 k-point) and 13 s (bands at 2 k-points) on 16 vCPUs (AMD EPYC).", "Our DFT code, r²SCAN single point with band energies (8 atoms, 6×6×6 k-mesh, bands at 4 k-points): 6 s on 4 vCPUs (AMD EPYC).", "Our DFT code, r²SCAN DFPT Γ-point phonons, permittivity and Born charges with their ground state (8 atoms, 5×5×5 k-mesh, further k-points of its own for the field's response): 14 s on 16 vCPUs (AMD EPYC).", "pydefect, finite-size charge corrections, 6 runs: 2 to 3 s each on 4 vCPUs (AMD EPYC), summing to 14 s.", "Its runs, timed or not, include those on the perfect crystal, and the semilocal search for the defect's structures."]}}